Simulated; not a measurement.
{"formula": "Ag2ZnSnTe4", "space_group": "I-4", "property": "point defect", "of": {"defect": "Sn vacancy"}, "method": {"name": "HSE06 supercell at one k-point, with the atoms held where r²SCAN+rVV10 left them after a search in PBEsol, and corrected for its size", "program": "VASP 6.6.1, with our DFT code for the band gap and the permittivities, and pydefect 0.10.1 for the correction"}, "notes": ["The remaining notes are on the crystal's structure and ground state.", "The ground state's two gaps alone don't show whether spin–orbit coupling has inverted the bands.", "r²SCAN+rVV10 puts Cu's and Ag's filled d levels too high, so such a compound's gap is typically 0.6 to 1.1 eV too narrow, and can close.", "With spin–orbit coupling a gap in r²SCAN+rVV10 is usually too narrow, unless the bands are inverted, so it needn't be nearer the real one than the gap without."], "caution": "Some of these results are doubtful; see the notes after them.", "values": {"host_band_gap_eV": 0.88, "stable_charges": null, "transition_levels": [{"charges": "+2/0", "above_valence_band_eV": 0.26, "below_conduction_band_eV": 0.62}, {"charges": "0/-2", "above_valence_band_eV": null, "below_conduction_band_eV": null}]}, "structure": {"cell": {"a": 6.388, "c": 12.38}, "sites": [["Ag", "2a", 0, 0, 0], ["Ag", "2c", 0, 0.5, 0.25], ["Zn", "2b", 0, 0, 0.5], ["Sn", "2d", 0, 0.5, 0.75], ["Te", "8g", 0.241, 0.2419, 0.3806]], "relaxed_in": "r²SCAN+rVV10", "starting_structure": "a calculated one, made by putting other elements into a structure from the Materials Project or the Crystallography Open Database and relaxing it with the learned potential PET-OMat"}, "ground_state": {"method": "r²SCAN+rVV10", "program": "our DFT code", "energy_above_hull_meV_per_atom": 18, "magnetic_order": "none"}, "notes_on_the_results": {"notes": ["Charges from +2 to −4 were calculated, in a supercell of 48 atoms whose images lie 11.8 Å apart. There, at one mean-value k-point, away from Γ, VASP relaxed 38 defect structures with PBEsol, and then, with r²SCAN+rVV10, the best at each charge that the defect held. A relaxation stops, often at its first step in the second functional, once it is predicted to gain under 4 meV more in the first or 8 meV in the second, and that gain is counted. One that runs out of steps may have up to 50 meV left. The size correction (after Kumagai and Oba) uses a static permittivity of 11.2 to 11.9 by axis, from our DFT code's perturbation theory with r²SCAN. That functional gives this crystal a direct gap of only 0.45 eV, so the permittivity is a rough one, from a coarse k-mesh that avoids the points of high symmetry.", "VASP then ran HSE06 on six of the defect's structures and on the perfect cell, with the atoms held. Those are the states that were stable in r²SCAN or might become so, and the hybrid hasn't tested any other charge. The valence-band top is the perfect cell's highest level, moved by r²SCAN's step from its k-point to the true top, and the gap of 0.9 eV is HSE06's by our DFT code. These values leave out spin–orbit coupling, which narrows the ground state's gap by 0.18 eV.", "A hybrid can put a charge's structures and spins in another order than r²SCAN+rVV10 does, and tends to favour bonds between anions. So any other one that r²SCAN+rVV10 had relaxed was to be repeated too, if by r²SCAN+rVV10's differences of energy it would come within 0.2 eV of being stable in HSE06, within 0.5 eV at a charge that HSE06 hadn't yet run, or within 0.8 eV where it has more such bonds than r²SCAN+rVV10's choice. That added three runs, at a charge of 0, −1 and −2, but none of them changes the stable states.", "The level (+2/0) lies 0.26 eV above the valence-band top and 0.62 eV below the conduction-band bottom. It takes more than one electron at once, but there the charge +1 lies 0.07 eV higher, so near that a negative U isn't shown.", "At a charge of −2, its 4 nearest Te (at first 2.78 Å away) move by 0.3 to 0.7 Å inwards, and two Te have formed a bond of 2.91 Å. At a charge of 0, one Te atom nearby moves 2.0 Å towards the site, and then has 1 Ag at 2.80 Å and 2 Te at 2.85 Å. At a charge of +2, one Te atom nearby moves 2.6 Å, into the empty site, and then has 3 Te at 2.82 Å.", "At a charge of −2 or above, the vacancy's holes can bond the anions around it in many ways. So further starting structures brought those anions together, or moved one towards the empty site. The most promising new structures, if any, were also relaxed in r²SCAN+rVV10, and count where it finds them clearly lower. A still lower one isn't ruled out. That near the valence-band top, and at so high a charge, (+2/0) may not lie in the gap at all, given the error of the correction for the cell's size.", "At a charge of +2 it has in effect become Te on Sn's site beside a vacancy of Te. No barrier to that change was calculated, so a plain vacancy may persist, with other levels. Only the nearest neighbours are listed, so longer bonds may be left out.", "The closed shell at a charge of −4 didn't come out stable, but may be, since in r²SCAN the size correction and the valence-band top's move to HSE06's come to over two thirds of its level's height.", "The study in r²SCAN has these doubts, which the hybrid hasn't tested. With the Fermi level at the conduction-band bottom, Zn on Sn's site and a distant vacancy of Zn together cost 1.9 eV less, so there this vacancy may turn into such a pair.", "Separate calculations, on this crystal or similar ones, suggest that, at a charge of −2, −3 or −4, the vacancy may have a lower structure than this search found, in which an atom of another element has left its own site for the empty one. So the values that this is estimated to change most aren't given, and others may be off by some tenths of an eV. The other values and notes are for the structures that were found, which may persist behind a barrier that wasn't calculated."], "on_the_method": {"known_error": "This sort of defect wasn't checked systematically, but donors' levels deeper than 0.1 eV were 0.3 eV from measured ones on average, and anion vacancies' 0.5 eV."}}, "run_times": {"this_property": ["Our DFT code, r²SCAN single point, 2 runs (8 atoms): 10 s (36 k-points) and 22 s (144 k-points) on 4 vCPUs.", "Our DFT code, r²SCAN single point with band energies, 2 runs (8 atoms, 5×5×5 k-mesh): 15 s (bands at 3 k-points) and 41 s (bands at 80 k-points) on 4 vCPUs.", "Our DFT code, HSE06 single point with band energies (8 atoms, 75 k-points, bands at 1 k-point): 80 s on 16 vCPUs (AMD EPYC).", "Our DFT code, HSE06 single point (8 atoms, 75 k-points): 65 s on 16 vCPUs (AMD EPYC).", "Our DFT code, r²SCAN single point with band energies (8 atoms, 75 k-points, bands at 4 k-points): 7 s on 4 vCPUs (Intel Xeon 6975P-C).", "Our DFT code, r²SCAN DFPT permittivity and Born charges with their ground state (8 atoms, 32 k-points): 1.8 min on 16 vCPUs (AMD EPYC).", "Our DFT code, r²SCAN DFPT Γ-point phonons with their ground state (8 atoms, 32 k-points): 62 min on 4 vCPUs (Intel Xeon Platinum 8488C).", "pydefect, finite-size charge corrections, 48 runs: 2 to 5 s each on 4 vCPUs (AMD EPYC), summing to 2.0 min.", "Its runs, timed or not, include those on the perfect crystal, and the semilocal search for the defect's structures."]}}